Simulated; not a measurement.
{"formula": "Sr4AsCl5", "space_group": "C2/m", "property": "effective masses", "method": {"name": "r²SCAN+rVV10 without spin–orbit coupling or phonons, as the bare bands' conductivity masses, averaged over each edge's carriers at 300 K", "program": "The DFT code and BoltzTraP2 26.3.1", "known_error": "In our tests against HSE06 with spin–orbit coupling, r²SCAN's mean masses were 8% off for the electrons of 12 semiconductors and 13% off for the holes of nine, which were mostly too light."}, "notes": ["A carrier's mass is the harmonic mean over directions.", "The distance to the next band is the least at one k-point, among the states within 0.1 eV of the edge.", "Values are capped at 50 mₑ. A heavier mass is only rough, and the interpolation's noise can make it far too light.", "Coordinates of k are in the reciprocal axes of the conventional cell.", "The remaining notes are on the crystal's structure and ground state.", "The gap of a halide in r²SCAN+rVV10 is typically 25 to 35% too narrow, by our tests."], "structure": {"cell": {"a": 18.401, "b": 4.454, "c": 7.586, "beta": 96.84}, "sites": [["Sr", "4i", 0.1473, 0, 0.8501], ["Sr", "4i", 0.4476, 0, 0.7351], ["As", "2a", 0, 0, 0], ["Cl", "2c", 0, 0, 0.5], ["Cl", "4i", 0.31, 0, 0.8923], ["Cl", "4i", 0.3505, 0, 0.3909]], "relaxed_in": "r²SCAN+rVV10", "starting_structure": "a calculated one from the Alexandria database"}, "values": {"electron_mass_mₑ": 1.0, "electron_masses_by_direction_mₑ": {"along c": 0.67, "along b": 0.73, "normal to the bc plane": 8.3}, "electron_density_of_states_mass_mₑ": 1.4, "effective_density_of_conduction_states_at_300_K_per_cm3": 4.2e+19, "conduction_bottom_at": "zone-boundary point k = (1, 0, 0)", "distance_to_the_next_conduction_band_eV": 0.13, "hole_mass_mₑ": 1.3, "hole_masses_by_direction_mₑ": {"along b": 0.46, "at 14° from c": 33, "at 14° from the normal to the bc plane": "over 50"}, "hole_density_of_states_mass_mₑ": 4.0, "effective_density_of_valence_states_at_300_K_per_cm3": 2e+20, "valence_top_at": "Γ", "distance_to_the_next_valence_band_eV": 0.24}, "ground_state": {"method": "r²SCAN+rVV10", "program": "dft", "energy_above_hull_meV_per_atom": 48, "magnetic_order": "none"}, "notes_on_the_results": {"notes": ["Holes, whose edge lies at Γ: 0.46 mₑ along b, 32.8 at 14° from c and 52 at 14° from the normal to the bc plane, with a harmonic mean of 1.34. Their density-of-states mass, with all bands and valleys, is 3.98 mₑ. At the edge's own wavevector, the next band lies 0.31 eV lower. Among the states within 0.1 eV of the edge, that vertical distance falls to about 0.24 eV."]}, "run_times": {"this_property": ["r²SCAN+rVV10 single point with band energies, 5 runs (10 atoms, 36 k-points): from 9 s (bands at 58 k-points) to 28 s (bands at 320 k-points) on 16 vCPUs, summing to 1.8 min.", "BoltzTraP2, band interpolation and Boltzmann transport (10 atoms, 4 bands, 570 irreducible k-points): 6 s on 4 vCPUs (AMD EPYC).", "Together these used 29 vCPU-minutes."]}}